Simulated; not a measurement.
{"formula": "HoB2", "space_group": "P6/mmm", "property": "electron–phonon coupling and superconductivity", "method": {"name": "Harmonic phonons and their coupling to the electrons by linear response in r²SCAN, without spin–orbit coupling, and then the isotropic Eliashberg equations, with an assumed μ* of 0.13, the conventional value (arXiv:cond-mat/9604124), which we take at the phonons' root mean square energy", "program": "our DFT code", "known_error": "In our tests on 39 superconductors it gave 0.3 to 5.5 times the measured transition temperature, and typically 1.3 times, on 20 its λ was typically 1.5 times the value inferred from experiment, and a few metals that hardly superconduct, or don't, got transitions of up to 12 K, but no crystal in those tests has 4f moments."}, "notes": ["The mesh of phonons stands for a supercell 13 Å wide. The electrons' smearing of 0.4 eV, with which the phonons were calculated, can hide a weak charge-density wave. For the sums over the Fermi surface, the phonons and their coupling were interpolated onto a much denser mesh.", "The 4f moments of Ho, which would break the pairs and could remove any transition, are left out.", "Our own script gets the gap at 0 K, which is Δ and not 2Δ, from the isotropic transition by Mitrović's fit, the coherence length from that gap, and the penetration depth from λ and the plasma energy, as means over directions for a crystal without defects.", "The remaining notes are on the crystal's structure and ground state.", "Ho is calculated as trivalent, with its 4f electrons held in the core, so their moment and levels are left out. Its PAW file is pslibrary's, regenerated with an added f projector that was set by agreement with VASP."], "values": {"electron_phonon_coupling_lambda": 0.43, "lambda_by_the_element_that_moves": {"Ho": 0.19, "B": 0.23}, "three_lowest_branches_share_of_lambda_percent": 46, "most_strongly_coupled_share_of_the_zone_that_gives_half_of_lambda_percent": 39, "superconducting_temperature_without_4f_moments_K": 0.92, "superconducting_temperature_at_other_mu_star_without_4f_moments_K": {"0.10": 2.0, "0.16": 0.35}, "superconducting_temperature_anisotropic_without_4f_moments_K": 1.1, "superconducting_temperature_by_mcmillans_formula_without_4f_moments_K": 1.2, "superconducting_temperature_by_allen_and_dynes_formula_without_4f_moments_K": 1.2, "superconducting_gap_without_4f_moments_meV": 0.14, "gap_spread_without_4f_moments_percent": 69, "london_penetration_depth_without_4f_moments_nm": 43, "coherence_length_without_4f_moments_nm": 720, "sommerfeld_coefficient_with_phonon_enhancement_mJ_per_K2_per_mol_of_formula_units": 2.8, "states_of_both_spins_at_fermi_level_per_eV_per_atom": 0.28, "plasma_energy_eV": 5.4, "root_mean_square_fermi_speed_1e6_m_per_s": 0.69, "coupling_weighted_logarithmic_mean_phonon_energy_meV": 34, "coupling_weighted_root_mean_square_phonon_energy_meV": 49, "lambda_times_mean_square_phonon_energy_meV2": 1000, "phonon_energy_below_which_half_of_lambda_lies_meV": 52, "highest_phonon_energy_meV": 86}, "structure": {"cell": {"a": 3.278, "c": 3.828}, "sites": [["Ho", "1a", 0, 0, 0], ["B", "2d", "1/3", "2/3", 0.5]], "relaxed_in": "r²SCAN", "starting_structure": "a measured one from the Crystallography Open Database"}, "ground_state": {"method": "r²SCAN", "program": "our DFT code", "energy_above_hull_meV_per_atom": 0, "magnetic_order_without_4f_moments": "none"}, "notes_on_the_results": {"notes": ["The anisotropic transition temperature is from equations that let the gap vary over the Fermi surface, and follow the density of states away from the Fermi level. At a quarter of that temperature, the middle 90% of the states at the Fermi level have gaps of 0.08 to 0.19 meV, a spread of 69% of their mean.", "With an eighth of the points on the mesh for the Fermi surface, λ comes out within 1%, and the transition within 0.1 K. The full mesh's density of states is within 3% of the converged one. The phonons' own mesh wasn't refined."]}, "run_times": {"this_property": ["Our DFT code, r²SCAN single point (3 atoms, 294 k-points): 10 s on 4 vCPUs (Intel Xeon).", "Our DFT code, r²SCAN relaxation, 2 runs (3 atoms, 5 steps): 9 s (1,210 k-points) and 21 s (6,800 k-points) on 4 vCPUs (Intel Xeon).", "Our DFT code, r²SCAN DFPT electron–phonon coupling with its ground state, Boltzmann resistivity and Eliashberg equations (3 atoms, 12×12×12 k-mesh, 4×4×4 q-mesh, 30×30×30 fine k- and q-mesh): 4.8 min on 16 vCPUs (Intel Xeon).", "Together these used 80 vCPU-minutes."]}}